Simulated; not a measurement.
{"formula": "CaMgGe2O6", "space_group": "C2/c", "property": "spin–orbit splittings at the band edges", "method": {"name": "r²SCAN with spin–orbit coupling", "program": "dft", "known_error": "In our tests on 11 semiconductors with no atom heavier than tellurium, r²SCAN's split-off energies were typically 5% under the measured ones (in Carrier and Wei, arXiv:cond-mat/0403409), while its gaps are usually too narrow, and its spin splittings have had only one test against measurement (Sakano et al., arXiv:1205.3005)."}, "notes": ["The bands, and so the gap, were made self-consistent with spin–orbit coupling, with no atom moved.", "The crystal has an inversion, which with time reversal keeps every level twofold, so no band's spins are split.", "Coordinates of k are in the reciprocal axes of the conventional cell.", "The remaining notes are on the crystal's structure and ground state.", "A crystal with this formula and space group has been made, but this one began from another, predicted structure, and needn't have the same arrangement of atoms.", "The gap in r²SCAN is typically 20 to 30% too narrow, by our tests."], "structure": {"cell": {"a": 9.822, "b": 9.624, "c": 5.257, "beta": 99.75}, "sites": [["Ca", "4e", 0, 0.0988, 0.25], ["Mg", "4e", 0, 0.7221, 0.25], ["Ge", "8f", 0.1973, 0.4098, 0.2764], ["O", "8f", 0.1113, 0.2781, 0.1023], ["O", "8f", 0.1238, 0.1036, 0.6614], ["O", "8f", 0.1467, 0.4329, 0.5918]], "relaxed_in": "r²SCAN", "starting_structure": "a calculated one from the Alexandria database"}, "values": {"r²SCAN_gap_without_the_coupling_eV": 3.43, "r²SCAN_gap_with_the_coupling_eV": 3.43, "valence_top_at": "zone-boundary point k = (1, 0, 0)", "conduction_bottom_at": "Γ", "valence_spin_splitting_meV": 0, "valence_spin_splitting_coefficient_α_eV_Å": 0, "conduction_spin_splitting_meV": 0, "conduction_spin_splitting_coefficient_α_eV_Å": 0}, "ground_state": {"method": "r²SCAN", "program": "dft", "energy_above_hull_meV_per_atom": 70, "magnetic_order": "none"}, "notes_on_the_results": {"notes": ["Without the coupling, neither edge is a threefold level that lies clear of the other bands, so no split-off energy is given.", "The remaining notes are on the crystal's structure and ground state.", "The crystal lies 70 meV per atom above another structure of this formula, one from OQMD in space group C2/c too but with its atoms arranged differently."]}, "run_times": {"this_property": ["r²SCAN+SOC single point with band energies (20 atoms, 40 k-points, with a search for the band edges over many further k-points): 24 s on 16 vCPUs (AMD EPYC)."]}}